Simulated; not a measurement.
{"formula": "Ba2ZnB6O12", "space_group": "P-1", "property": "band gap under pressure", "method": {"name": "r²SCAN, from cells of slightly less and more volume with the shape and atoms relaxed, at 0 K", "program": "dft", "known_error": "In our tests of r²SCAN on nine mostly stiff crystals without moments, the gap's dE/d ln V was on average 1.0 eV from the measured one and its dE/dP 7 meV per GPa, though a soft crystal's error per GPa can be many times that."}, "notes": ["The remaining notes are on the crystal's structure and ground state.", "The gap in r²SCAN is typically 20 to 30% too narrow, by our tests."], "values": {"gap_slope_with_pressure_meV_per_GPa": 81.6, "gap_slope_with_log_volume_eV": -2.65, "least_direct_gap_slope_with_log_volume_eV": -2.97, "hydrostatic_bulk_modulus_GPa": 32.5}, "structure": {"cell": {"a": 7.163, "b": 7.203, "c": 11.794, "alpha": 96.45, "beta": 94.33, "gamma": 119.74}, "sites": [["Ba", "2i", 0.1544, 0.3182, 0.4467], ["Ba", "2i", 0.2364, 0.4192, 0.7915], ["Zn", "2i", 0.3927, 0.8626, 0.086], ["B", "2i", 0.1226, 0.0488, 0.132], ["B", "2i", 0.1338, 0.8232, 0.8811], ["B", "2i", 0.2498, 0.4292, 0.1238], ["B", "2i", 0.2501, 0.9204, 0.3753], ["B", "2i", 0.3615, 0.8275, 0.6299], ["B", "2i", 0.4957, 0.2167, 0.6308], ["O", "2i", 0.0387, 0.3879, 0.1279], ["O", "2i", 0.0537, 0.8904, 0.3813], ["O", "2i", 0.0888, 0.9861, 0.8679], ["O", "2i", 0.1477, 0.8778, 0.1267], ["O", "2i", 0.1948, 0.6301, 0.6276], ["O", "2i", 0.2894, 0.2601, 0.1345], ["O", "2i", 0.2943, 0.7512, 0.3713], ["O", "2i", 0.3303, 0.0062, 0.6373], ["O", "2i", 0.3374, 0.86, 0.9054], ["O", "2i", 0.4127, 0.6174, 0.1072], ["O", "2i", 0.4266, 0.1296, 0.3756], ["O", "2i", 0.4612, 0.3799, 0.6265]], "relaxed_in": "r²SCAN", "starting_structure": "a measured one from the Crystallography Open Database"}, "ground_state": {"method": "r²SCAN", "program": "dft", "energy_above_hull_meV_per_atom": 11, "band_gap_eV": 4.84, "magnetic_order": "none"}, "notes_on_the_results": {"notes": ["With 2% less and more volume (steps of 0.02 in ln V), and the shape and atoms relaxed, the pressure changes by +0.69 and −0.61 GPa, which is a bulk modulus of 32.5 GPa. Each 1% of volume changes a by 0.04%, b by 0.06% and c by 0.82%, and the angles too.", "The r²SCAN gap changes by +55 meV when squeezed and by −51 meV when stretched, so dE/d ln V is −2.65 eV and dE/dP is 81.6 meV per GPa.", "The least direct gap changes by +61 meV when squeezed and by −58 meV when stretched, so its dE/d ln V is −2.97 eV and its dE/dP is 91.5 meV per GPa."]}, "run_times": {"this_property": ["r²SCAN relaxation in a fixed cell, 9 runs (42 atoms, 90 k-points): from 53 s (4 steps) to 2.5 min (6 steps) on 16 vCPUs, summing to 12 min.", "r²SCAN single point with band energies, 3 runs (42 atoms, 24 k-points, bands at 38 k-points): 20 to 23 s each on 16 vCPUs (AMD EPYC), summing to 63 s.", "Together these used 3.4 vCPU-hours."]}}